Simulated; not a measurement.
{"formula": "Hf2ZrGe", "space_group": "Cmcm", "property": "relaxed structure and formation energy", "method": {"name": "r²SCAN", "program": "dft", "known_error": "On alloys and other crystals with few anions or none in our tests, it missed measured formation enthalpies by 0.05 eV per atom and volumes by 1.5% on average. Its competing phases and elements may have used any of our builds. Put on one zero, their energies agreed within 0.13 meV per atom in nine of ten, but about one magnetic run in fifty ended in another state."}, "notes": ["A learned potential took the relaxation's first steps, and DFT finished it. No distortion of lower symmetry was looked for, except any that an order of spins or orbitals brings, so the crystal may be unstable against one.", "The values with spin–orbit coupling rest on a further run, with no atom moved. All the others leave it out.", "The hull is built from a list of measured and predicted phases of these elements, in the same method. Most of those were relaxed by a learned potential and then loosely by DFT, which in a few left the potential's cell as it was.", "In our tests the cohesive energies of 22 transition metals missed by 0.4 eV per atom on average, and a compound carries its elements' errors in proportion.", "The states at the Fermi level are averaged over about 0.1 eV.", "The formation energy is relative to hcp Hf, ω-Zr (lower in r²SCAN than its usual form) and diamond Ge.", "Our list of phases has no other structure of this formula, so none was compared."], "structure": {"cell": {"a": 3.636, "b": 10.734, "c": 8.487}, "sites": [["Hf", "8f", 0, 0.1368, 0.0417], ["Zr", "4c", 0, 0.4384, 0.25], ["Ge", "4c", 0, 0.7338, 0.25]], "relaxed_in": "r²SCAN", "before_relaxation": {"source": "a calculated one from the Alexandria database", "space_group": "Cmcm", "cell": {"a": 3.64, "b": 10.751, "c": 8.534}, "sites": [["Hf", "8f", 0, 0.1364, 0.0407], ["Zr", "4c", 0, 0.4389, 0.25], ["Ge", "4c", 0, 0.7335, 0.25]]}}, "values": {"formation_energy_eV_per_atom": -0.518, "energy_above_hull_meV_per_atom": 54, "cohesive_energy_eV_per_atom": 6.09, "band_gap_eV": 0.0, "states_at_fermi_level_per_eV_per_atom": 0.69, "unenhanced_sommerfeld_coefficient_mJ_per_K2_per_mol_of_atoms": 1.62, "density_g_per_cm3": 10.44, "volume_Å3_per_atom": 20.71, "magnetic_order": "none", "formation_energy_with_spin_orbit_eV_per_atom": -0.52, "band_gap_with_spin_orbit_eV": 0.0, "states_at_fermi_level_with_spin_orbit_per_eV_per_atom": 0.7, "dimensions_of_bonding": 3, "is_polar": false, "nearest_neighbours_Å": {"Hf–Ge": 2.74, "Zr–Ge": 2.85}, "neighbours": {"Hf": "3 Ge (2 at 2.74 and 1 at 2.84 Å), 6 Hf (3 at 3.02 to 3.12 and 3 at 3.54 to 3.64 Å) and 5 Zr (2 at 3.18, 2 at 3.31 and 1 at 3.69 Å)", "Zr": "3 Ge (2 at 2.85 and 1 at 3.17 Å), 10 Hf (4 at 3.18, 4 at 3.31 and 2 at 3.69 Å) and 2 Zr at 3.64 Å", "Ge": "6 Hf (4 at 2.74 and 2 at 2.84 Å) and 3 Zr (2 at 2.85 and 1 at 3.17 Å)"}, "shortest_distances_of_other_pairs_Å": {"Ge–Ge": 3.64}, "lowest_mixture_of_other_formulas": [{"formula": "Hf2Ge", "space_group": "I4/mcm", "share_of_atoms": 0.375, "formation_energy_eV_per_atom": -0.718, "structure_is_from": "the Materials Project"}, {"formula": "Zr2Ge", "space_group": "I4/mcm", "share_of_atoms": 0.375, "formation_energy_eV_per_atom": -0.806, "structure_is_by_analogy": true}, {"formula": "Hf", "share_of_atoms": 0.25}], "energy_above_that_mixture_meV_per_atom": 54}, "notes_on_the_results": {"notes": ["No lower state came from starting with parallel or opposed spins."]}, "run_times": {"relaxation_and_ground_state": ["The learned potential PET-MAD, first guess at the structure, which DFT may not use (8 atoms): 15 s on 4 vCPUs (AMD EPYC).", "r²SCAN single point, 9 runs (8 atoms): from 15 s (240 k-points, light settings) to 62 s (240 k-points, spin-polarised, light settings) on 4 vCPUs (Intel Xeon), summing to 4.8 min.", "r²SCAN single point, 3 runs (spin-polarised, light settings): from 6 s (8 atoms, 240 k-points) to 34 s (16 atoms, 150 k-points) on 16 vCPUs, summing to 58 s.", "r²SCAN relaxation (8 atoms, 240 k-points, 7 steps): 8 s on 16 vCPUs (AMD EPYC).", "r²SCAN single point with band energies (8 atoms, 288 k-points, bands at 235 k-points): 11 s on 16 vCPUs (Intel Xeon).", "r²SCAN single point with density of states (8 atoms, 108 k-points, 864-point k-mesh for the density of states): 31 s on 4 vCPUs (Intel Xeon).", "r²SCAN+SOC single point with density of states (8 atoms, 108 k-points, 864-point k-mesh for the density of states): 34 s on 16 vCPUs (Intel Xeon).", "Together these used 52 vCPU-minutes."]}}